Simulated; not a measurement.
{"series": "Ions by the loss of OCH2CF3 from Si(OCH2CF3)X3, in the gas", "what_changes": "the ligand X", "about": "These values are gathered from the members' own records, and the series may have further members that aren't given here. A pair of members is compared in the methods that have both. The methods disagree on it if two put it in opposite orders, each by more than any stated margin, and it's otherwise too close to tell if one is within that margin. Signs are counted likewise. A percentage is null where the mean size is within the margin. Agreement between methods doesn't show that they're right.", "quantities": [{"quantity": "the threshold at 0 K of dissociative attachment, with the electron on what is lost, in eV", "methods_and_checks": ["A threshold is the least energy that an electron has to bring for the parts at rest, with no barrier or resonance calculated, and a negative one means that the step gives out energy. Single points in PySCF, in a triple-zeta basis with diffuse functions (quadruple zeta for CCSD(T)), on ωB97X-D3(BJ) structures, with a shared spin–orbit shift and, unless the value is vertical, zero-point energy. A member may never have been made. Each ion has the lowest form that any start reached. Other isomers weren't searched for, and may lie lower. Thresholds of attachment aren't checked against measurements."], "members": [{"member": "e⁻ + SiH3(OCH2CF3) → SiH3 + OCH2CF3⁻ (X = H)", "ωB97M-V": 2.31, "PBE0-D3(BJ)": 2.13, "r²SCAN-D4": 2.04, "B2GP-PLYP-D3(BJ)": 2.28, "CCSD(T)": 2.28}, {"member": "e⁻ + SiMe3(OCH2CF3) → SiMe3 + OCH2CF3⁻ (X = Me)", "ωB97M-V": 2.75, "PBE0-D3(BJ)": 2.52, "r²SCAN-D4": 2.46, "B2GP-PLYP-D3(BJ)": 2.66}, {"member": "e⁻ + SiF3(OCH2CF3) → SiF3 + OCH2CF3⁻ (X = F)", "ωB97M-V": 2.94, "PBE0-D3(BJ)": 2.75, "r²SCAN-D4": 2.69, "B2GP-PLYP-D3(BJ)": 2.88}, {"member": "e⁻ + SiCl3(OCH2CF3) → SiCl3 + OCH2CF3⁻ (X = Cl)", "ωB97M-V": 2.58, "PBE0-D3(BJ)": 2.38, "r²SCAN-D4": 2.3, "B2GP-PLYP-D3(BJ)": 2.53}, {"member": "e⁻ + Si(OMe)3(OCH2CF3) → Si(OMe)3 + OCH2CF3⁻ (X = OMe, methoxo)", "ωB97M-V": 3.02, "PBE0-D3(BJ)": 2.79, "r²SCAN-D4": 2.71, "B2GP-PLYP-D3(BJ)": 2.94}], "agreement": {"margin": 0.05, "all methods": {"on_each_member's_sign": {"agree": 5, "disagree": 0}, "on_each_pair's_order": {"agree": 9, "disagree": 0, "too_close_to_tell": 1}}, "PBE0-D3(BJ) against ωB97M-V": {"on_each_member's_sign": {"agree": 5, "disagree": 0}, "on_each_pair's_order": {"agree": 9, "disagree": 0, "too_close_to_tell": 1}, "mean_difference": -0.206, "mean_absolute_difference_as_percent_of_the_mean_size": 7.6, "mean_absolute_difference_in_changes_between_members_as_percent_of_their_mean_size": 7.9}, "r²SCAN-D4 against ωB97M-V": {"on_each_member's_sign": {"agree": 5, "disagree": 0}, "on_each_pair's_order": {"agree": 9, "disagree": 0, "too_close_to_tell": 1}, "mean_difference": -0.28, "mean_absolute_difference_as_percent_of_the_mean_size": 10.3, "mean_absolute_difference_in_changes_between_members_as_percent_of_their_mean_size": 7.9}, "B2GP-PLYP-D3(BJ) against ωB97M-V": {"on_each_member's_sign": {"agree": 5, "disagree": 0}, "on_each_pair's_order": {"agree": 10, "disagree": 0}, "mean_difference": -0.062, "mean_absolute_difference_as_percent_of_the_mean_size": 2.3, "mean_absolute_difference_in_changes_between_members_as_percent_of_their_mean_size": 8.4}}}, {"quantity": "the threshold at 0 K of dissociative ionisation, in eV", "methods_and_checks": ["A threshold is the least energy that an electron has to bring for the parts at rest, with no barrier or resonance calculated, and a negative one means that the step gives out energy. Single points in PySCF, in a triple-zeta basis with diffuse functions (quadruple zeta for CCSD(T)), on ωB97X-D3(BJ) structures, with a shared spin–orbit shift and, unless the value is vertical, zero-point energy. A member may never have been made. Each ion has the lowest form that any start reached. Other isomers weren't searched for, and may lie lower. The check that follows covers only the members that are marked as within it. On 16 measured thresholds of dissociative ionisation (of halomethanes, three hydrides and three carbonyls), ωB97M-V is off by a mean of 0.25 eV (2.1%), which passes the limit of 3% that was set beforehand, as do its trends."], "members": [{"member": "e⁻ + SiH3(OCH2CF3) → SiH3⁺ + OCH2CF3 + 2 e⁻ (X = H)", "ωB97M-V": 12.73, "PBE0-D3(BJ)": 12.69, "r²SCAN-D4": 12.74, "B2GP-PLYP-D3(BJ)": 12.78, "CCSD(T)": 12.9}, {"member": "e⁻ + SiMe3(OCH2CF3) → SiMe3⁺ + OCH2CF3 + 2 e⁻ (X = Me)", "ωB97M-V": 11.25, "PBE0-D3(BJ)": 11.09, "r²SCAN-D4": 11.12, "B2GP-PLYP-D3(BJ)": 11.31}, {"member": "e⁻ + SiF3(OCH2CF3) → SiF3⁺ + OCH2CF3 + 2 e⁻ (X = F)", "ωB97M-V": 14.4, "PBE0-D3(BJ)": 14.32, "r²SCAN-D4": 14.3, "B2GP-PLYP-D3(BJ)": 14.48}, {"member": "e⁻ + SiCl3(OCH2CF3) → SiCl3⁺ + OCH2CF3 + 2 e⁻ (X = Cl)", "ωB97M-V": 12.79, "PBE0-D3(BJ)": 12.66, "r²SCAN-D4": 12.64, "B2GP-PLYP-D3(BJ)": 12.85}, {"member": "e⁻ + Si(OMe)3(OCH2CF3) → Si(OMe)3⁺ + OCH2CF3 + 2 e⁻ (X = OMe, methoxo)", "ωB97M-V": 11.43, "PBE0-D3(BJ)": 11.29, "r²SCAN-D4": 11.29, "B2GP-PLYP-D3(BJ)": 11.41}], "agreement": {"margin": 0.05, "all methods": {"on_each_member's_sign": {"agree": 5, "disagree": 0}, "on_each_pair's_order": {"agree": 9, "disagree": 1}}, "PBE0-D3(BJ) against ωB97M-V": {"on_each_member's_sign": {"agree": 5, "disagree": 0}, "on_each_pair's_order": {"agree": 9, "disagree": 0, "too_close_to_tell": 1}, "mean_difference": -0.11, "mean_absolute_difference_as_percent_of_the_mean_size": 0.9, "mean_absolute_difference_in_changes_between_members_as_percent_of_their_mean_size": 3.9}, "r²SCAN-D4 against ωB97M-V": {"on_each_member's_sign": {"agree": 5, "disagree": 0}, "on_each_pair's_order": {"agree": 9, "disagree": 1}, "mean_difference": -0.102, "mean_absolute_difference_as_percent_of_the_mean_size": 0.8, "mean_absolute_difference_in_changes_between_members_as_percent_of_their_mean_size": 4.7}, "B2GP-PLYP-D3(BJ) against ωB97M-V": {"on_each_member's_sign": {"agree": 5, "disagree": 0}, "on_each_pair's_order": {"agree": 10, "disagree": 0}, "mean_difference": 0.046, "mean_absolute_difference_as_percent_of_the_mean_size": 0.4, "mean_absolute_difference_in_changes_between_members_as_percent_of_their_mean_size": 2.7}}}, {"quantity": "the threshold at 0 K of dissociative attachment, with the electron on what remains, in eV", "methods_and_checks": ["A threshold is the least energy that an electron has to bring for the parts at rest, with no barrier or resonance calculated, and a negative one means that the step gives out energy. Single points in PySCF, in a triple-zeta basis with diffuse functions (quadruple zeta for CCSD(T)), on ωB97X-D3(BJ) structures, with a shared spin–orbit shift and, unless the value is vertical, zero-point energy. A member may never have been made. Each ion has the lowest form that any start reached. Other isomers weren't searched for, and may lie lower. Thresholds of attachment aren't checked against measurements."], "members": [{"member": "e⁻ + SiH3(OCH2CF3) → SiH3⁻ + OCH2CF3 (X = H)", "ωB97M-V": 3.31, "PBE0-D3(BJ)": 3.15, "r²SCAN-D4": 3.13, "B2GP-PLYP-D3(BJ)": 3.52, "CCSD(T)": 3.43}, {"member": "e⁻ + SiMe3(OCH2CF3) → SiMe3⁻ + OCH2CF3 (X = Me)", "ωB97M-V": 4.28, "PBE0-D3(BJ)": 4.13, "r²SCAN-D4": 4.14, "B2GP-PLYP-D3(BJ)": 4.38}, {"member": "e⁻ + SiF3(OCH2CF3) → SiF3⁻ + OCH2CF3 (X = F)", "ωB97M-V": 2.85, "PBE0-D3(BJ)": 2.79, "r²SCAN-D4": 2.9, "B2GP-PLYP-D3(BJ)": 3.06}, {"member": "e⁻ + SiCl3(OCH2CF3) → SiCl3⁻ + OCH2CF3 (X = Cl)", "ωB97M-V": 2.01, "PBE0-D3(BJ)": 1.92, "r²SCAN-D4": 1.97, "B2GP-PLYP-D3(BJ)": 2.18}, {"member": "e⁻ + Si(OMe)3(OCH2CF3) → Si(OMe)3⁻ + OCH2CF3 (X = OMe, methoxo)", "ωB97M-V": 3.94, "PBE0-D3(BJ)": 3.82, "r²SCAN-D4": 3.85, "B2GP-PLYP-D3(BJ)": 4.14}], "agreement": {"margin": 0.05, "all methods": {"on_each_member's_sign": {"agree": 5, "disagree": 0}, "on_each_pair's_order": {"agree": 10, "disagree": 0}}, "PBE0-D3(BJ) against ωB97M-V": {"on_each_member's_sign": {"agree": 5, "disagree": 0}, "on_each_pair's_order": {"agree": 10, "disagree": 0}, "mean_difference": -0.116, "mean_absolute_difference_as_percent_of_the_mean_size": 3.5, "mean_absolute_difference_in_changes_between_members_as_percent_of_their_mean_size": 4.6}, "r²SCAN-D4 against ωB97M-V": {"on_each_member's_sign": {"agree": 5, "disagree": 0}, "on_each_pair's_order": {"agree": 10, "disagree": 0}, "mean_difference": -0.08, "mean_absolute_difference_as_percent_of_the_mean_size": 3.1, "mean_absolute_difference_in_changes_between_members_as_percent_of_their_mean_size": 9.9}, "B2GP-PLYP-D3(BJ) against ωB97M-V": {"on_each_member's_sign": {"agree": 5, "disagree": 0}, "on_each_pair's_order": {"agree": 10, "disagree": 0}, "mean_difference": 0.178, "mean_absolute_difference_as_percent_of_the_mean_size": 5.4, "mean_absolute_difference_in_changes_between_members_as_percent_of_their_mean_size": 4.6}}}]}